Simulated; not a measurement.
{"material": "amorphous Al₂O₃", "defect": "interstitial Pt", "method": "These results are calculated by density functional theory, in the hybrid HSE06 unless a key names another functional. The film is modelled by 6 periodic cells, with no surface, which were chosen from 8 for a low energy and a wide gap. First the learned potential PET-MAD-S 1.6 quenched them from the melt at about 60 K/ps, with springs to keep hot anions from pairing. r²SCAN then aged each by keeping whichever of over 100 local disturbances lowered it, and r²SCAN+rVV10 relaxed it to zero stress. Plain r²SCAN then relaxed its atoms once more. Each site is a random hollow of a cell. The film only relaxes about the defect, and isn't melted or annealed with it, so an impurity that was there during growth may be bonded otherwise. The search can move the defect by a bond or more, and to another place at each charge. Our plane-wave PAW DFT code relaxed each charge at fixed volume and spin, first in r²SCAN (500 eV) from distorted starts and from the neighbouring charges' structures, and then in HSE06 (450 eV) from the best of those, at the k-point (¼, ¼, ¼), with Γ too for the band edges. Spin–orbit coupling and zero-point motion are left out. Charged cells have Kumagai and Oba's correction, and vertical levels that of Gake et al., both in our own code, with the film's dielectric constants from perturbation theory in r²SCAN, at Γ in one to three of its cells.", "known_error": "In our tests, mostly on vacancies, H and main-group guests in oxides and nitrides, a site's thermodynamic level in HSE06 moved by 0.05 eV in VASP at the same structures (root mean square), by 0.2 in a cell four times as large, and by 0.2 with 60% more starts, which moved a mean of six sites by 0.1. Most hardly moved, and a few by 1 eV or more. Those starts moved HSE06's vertical levels by 0.4 eV, and formation energies in both HSE06 and r²SCAN by 0.2, apart from two sites in Si₃N₄. Where we compared them, HSE06's gaps of such cells lay from about 1.5 eV under measured ones (SiO₂ and AlN) to about 1 over (Nb₂O₅), so whether a level near an edge is in a real film's gap isn't settled.", "check_against_measurements": "In HSE06, eleven vertical levels in amorphous oxides were 0.9 eV from measured absorption, photoemission and detrapping energies (root mean square), which misses our bar of 0.6, though an absorption also has the attraction that these leave out. The error in a change was 1.2 eV, against 2.1 for predicting none. HSE06's thermodynamic levels in two silicate glasses failed against redox potentials in melts: under 80% of pairs were in order, and changes were worse than predicting none. A melt compensates each charge and these cells don't, and the errors follow the defect's charge, by about 1 eV for each unit.", "definitions": "A level is the Fermi level at which two relaxed charges are equal in energy, whatever barrier lies between them. A vertical level keeps the atoms of its first charge, and has no attraction between electron and hole. Each method's edges are its own highest filled and lowest empty levels of the same cell with nothing added. They can be tail states, and they and the film's own traps can lie on the miscoordinated atoms that a fast quench leaves. U is the level at which a charge gains an electron less that at which it loses one. It is given only at sites where every carrier is on or beside the defect, and the spin on the Pt changes in both steps with no bond between anions made or broken, so its mean needn't be the difference of the mean levels. A carrier counts as spread if under about half of it lies in a sphere of 15 atoms' volume. So small a cell can't hold a shallow, hydrogen-like state. A state with no unpaired electron is spin-restricted. Each method has its own state of each charge, which is the lowest that it found, except that one with a spread carrier has to be 0.7 eV lower to count, and one with a carrier trapped elsewhere 0.5 eV. Charges that weren't tried can be lower, as the film itself can trap further carriers. A bond is any contact within 0.45 Å of the covalent radii's sum that no third atom bridges at over 80°. Formation energies have the Fermi level at the method's own valence edge, and exchange atoms with fcc Pt. They leave out what the glass itself gained, where undoing the defect shows a gain. If the Pt held all the change, its formal valence would be the charge. An atom's spin or share is that in its Voronoi cell.", "charges_tried": ["+3", "+2", "+1", "0", "−1"], "charges_left_out_as_too_large_for_the_cell": ["+4"], "site": "1 of 6", "place_angstrom": [5.8, 1.07, 9.98], "the_host_cells_atoms_by_number_of_bonds_in_r2scan": {"Al": {"4": 16, "5": 25, "6": 3}, "O": {"3": 57, "4": 9}}, "structure_before_relaxing_made_from_the_r2scan_host": {"lattice_angstrom": [[10.449, 0.259, -0.019], [0.262, 10.756, 0.165], [-0.018, 0.166, 10.526]], "positions_angstrom": {"Al1": [6.58, 10.98, 6.12], "Al2": [1.52, 3.31, 2.31], "Al3": [10.37, 10.93, 10.51], "Al4": [8.77, 9.14, 6.63], "Al5": [0.96, 8.06, 4.69], "Al6": [7.98, 6.15, 5.68], "Al7": [7.41, 5.79, 0.95], "Al8": [1.61, 1.05, 4.25], "Al9": [8.69, 9.91, 3.99], "Al10": [6.87, 8.11, 9.58], "Al11": [3.22, 6.97, 6.41], "Al12": [0.59, 3.12, 9.96], "Al13": [7.49, 10.69, 8.89], "Al14": [1.97, 8.17, 0.34], "Al15": [7.81, 3.78, 6.49], "Al16": [9.69, 1.61, 2.25], "Al17": [3.84, 7.44, 8.91], "Al18": [6.01, 8.2, 6.85], "Al19": [8.77, 5.45, 8.91], "Al20": [4.64, 2.1, 4.0], "Al21": [2.36, 0.94, 8.54], "Al22": [9.95, 7.95, 9.27], "Al23": [9.3, 7.01, 3.03], "Al24": [0.28, 5.63, 0.72], "Al25": [6.92, 1.86, 1.5], "Al26": [3.53, 3.02, 10.41], "Al27": [8.29, 2.46, 8.82], "Al28": [2.07, 0.73, 1.0], "Al29": [0.48, 2.52, 6.94], "Al30": [1.43, 8.69, 7.69], "Al31": [2.34, 6.33, 3.1], "Al32": [4.79, 7.46, 1.51], "Al33": [3.37, 9.71, 3.6], "Al34": [5.03, 2.28, 7.23], "Al35": [3.55, 10.23, 6.75], "Al36": [7.92, 4.07, 3.42], "Al37": [2.69, 4.0, 5.0], "Al38": [4.94, 5.2, 5.42], "Al39": [5.03, 4.35, 2.28], "Al40": [3.0, 4.25, 7.91], "Al41": [9.11, 1.53, 5.36], "Al42": [6.05, 3.78, 9.64], "Al43": [5.94, 10.16, 3.1], "Al44": [8.3, 9.64, 1.15], "O45": [1.94, 4.58, 3.37], "O46": [7.37, 9.26, 7.85], "O47": [2.87, 2.28, 4.47], "O48": [5.61, 1.81, 5.51], "O49": [8.24, 3.07, 4.85], "O50": [7.26, 5.09, 9.97], "O51": [0.45, 1.38, 5.6], "O52": [5.01, 6.96, 5.99], "O53": [10.07, 8.86, 7.75], "O54": [2.48, 8.13, 3.67], "O55": [6.75, 4.95, 2.36], "O56": [8.8, 0.74, 9.12], "O57": [8.7, 5.3, 7.07], "O58": [3.09, 5.77, 5.11], "O59": [8.58, 5.74, 4.06], "O60": [0.42, 1.44, 0.49], "O61": [3.13, 1.2, 10.1], "O62": [4.38, 0.35, 3.52], "O63": [6.9, 3.4, 7.97], "O64": [2.2, 10.81, 2.81], "O65": [1.96, 10.34, 7.85], "O66": [0.55, 2.14, 3.14], "O67": [9.4, 3.76, 9.33], "O68": [7.03, 10.84, 1.94], "O69": [7.63, 7.79, 6.01], "O70": [8.44, 10.92, 6.26], "O71": [6.68, 4.94, 5.61], "O72": [0.93, 1.95, 8.52], "O73": [2.21, 3.86, 9.5], "O74": [0.57, 3.97, 1.0], "O75": [9.1, 6.2, 1.45], "O76": [1.55, 7.63, 6.25], "O77": [3.39, 8.48, 7.52], "O78": [3.28, 6.01, 8.01], "O79": [5.64, 2.51, 2.51], "O80": [9.16, 0.23, 1.28], "O81": [1.66, 3.81, 6.61], "O82": [7.11, 9.7, 10.31], "O83": [8.29, 7.22, 9.16], "O84": [4.59, 4.06, 4.02], "O85": [6.38, 7.2, 0.72], "O86": [4.09, 6.06, 2.31], "O87": [1.51, 6.75, 1.33], "O88": [4.86, 3.98, 0.5], "O89": [5.26, 9.76, 6.36], "O90": [4.51, 3.19, 8.81], "O91": [9.11, 2.58, 7.05], "O92": [0.46, 6.75, 3.66], "O93": [5.56, 7.6, 8.55], "O94": [9.7, 9.16, 10.57], "O95": [8.35, 2.8, 2.16], "O96": [4.81, 8.87, 2.59], "O97": [3.57, 1.15, 7.28], "O98": [8.56, 8.64, 2.68], "O99": [4.19, 3.9, 6.51], "O100": [6.98, 2.36, 10.28], "O101": [3.71, 7.99, 10.61], "O102": [1.62, 10.07, 10.91], "O103": [6.21, 0.95, 7.76], "O104": [2.65, 10.26, 5.2], "O105": [9.19, 0.72, 3.74], "O106": [2.79, 2.45, 1.48], "O107": [7.01, 10.05, 4.48], "O108": [9.82, 9.03, 5.05], "O109": [10.35, 6.18, 9.54], "O110": [1.44, 7.9, 9.27], "Pt111": [5.8, 1.07, 9.98]}}, "gap_in_hse06_ev": 5.67, "gap_in_r2scan_ev": 4.57, "levels": [{"charges": "+3/+2", "above_valence_edge_in_hse06_ev": 0.59, "below_conduction_edge_in_hse06_ev": 5.08, "above_valence_edge_in_r2scan_ev": -0.12}, {"charges": "+2/+1", "above_valence_edge_in_hse06_ev": 1.95, "below_conduction_edge_in_hse06_ev": 3.72, "above_valence_edge_in_r2scan_ev": 1.0}, {"charges": "+1/0", "above_valence_edge_in_hse06_ev": 2.48, "below_conduction_edge_in_hse06_ev": 3.19, "above_valence_edge_in_r2scan_ev": 1.6}, {"charges": "0/−1", "above_valence_edge_in_hse06_ev": 5.33, "below_conduction_edge_in_hse06_ev": 0.34, "above_valence_edge_in_r2scan_ev": 4.33}], "vertical_levels": [{"from_charge": "+3", "to_charge": "+2", "above_valence_edge_in_hse06_ev": 2.59, "below_conduction_edge_in_hse06_ev": 3.09}, {"from_charge": "+2", "to_charge": "+3", "above_valence_edge_in_hse06_ev": -1.05, "below_conduction_edge_in_hse06_ev": 6.72, "notes_on_hse06": ["Here it lies within the valence band."]}, {"from_charge": "+2", "to_charge": "+1", "above_valence_edge_in_hse06_ev": 4.64, "below_conduction_edge_in_hse06_ev": 1.03}, {"from_charge": "+1", "to_charge": "+2", "above_valence_edge_in_hse06_ev": 0.05, "below_conduction_edge_in_hse06_ev": 5.63}, {"from_charge": "+1", "to_charge": "0", "above_valence_edge_in_hse06_ev": 4.12, "below_conduction_edge_in_hse06_ev": 1.55}, {"from_charge": "0", "to_charge": "+1", "above_valence_edge_in_hse06_ev": 1.3, "below_conduction_edge_in_hse06_ev": 4.37}, {"from_charge": "−1", "to_charge": "0", "above_valence_edge_in_hse06_ev": 2.6, "below_conduction_edge_in_hse06_ev": 3.07}], "u_by_charge_in_hse06_ev": {"+2": 1.36, "+1": 0.53, "0": 2.85}, "states_in_hse06": [{"charge": "+3", "unpaired_electrons": 1, "carriers": "on or beside the defect", "lowest_of_the_charges_tried_at_fermi_levels": "below 0.59 eV", "formation_energy_in_r2scan_ev": 0.33, "correction_included_in_hse06_ev": 2.87, "bonds_of_the_added_Pt": "O at 1.99, O at 2.03, O at 2.04, O at 2.05, O at 2.20 Å", "atoms_with_most_spin": [{"atom": "Pt111", "spin": 0.58}, {"atom": "O103", "spin": 0.29, "from_the_added_atom_angstrom": 2.2, "bonds": "Al at 1.73, Al at 1.91, Pt at 2.20 Å"}], "other_minima": [{"uncorrected_energy_over_this_in_hse06_ev": 0.19, "unpaired_electrons": 1}, {"uncorrected_energy_over_this_in_hse06_ev": 1.09, "unpaired_electrons": 3}], "unpaired_electrons_tried_in_either_method": [1, 3], "starts": {"HSE06": 3, "r²SCAN": 19}, "largest_force_ev_per_angstrom": 0.035, "relaxed_positions_of_atoms_that_moved_over_0.15_angstrom": {"Al1": [6.48, 10.9, 5.55], "Al9": [8.82, 9.86, 3.86], "Al13": [7.58, 10.58, 8.92], "Al25": [6.91, 2.02, 1.68], "Al26": [3.5, 3.53, 10.45], "Al31": [2.26, 6.42, 2.92], "Al37": [2.56, 4.03, 4.87], "Al38": [4.9, 5.14, 5.65], "Al39": [5.03, 4.51, 2.43], "Al40": [2.75, 4.46, 7.68], "Al42": [6.12, 3.93, 9.68], "Al43": [5.82, 10.24, 2.85], "Al44": [8.56, 9.34, 1.06], "O58": [3.05, 5.6, 5.46], "O61": [3.31, 0.71, 10.15], "O62": [4.49, 0.38, 3.7], "O68": [6.49, 11.12, 1.54], "O70": [8.24, 10.89, 6.14], "O73": [2.22, 3.97, 9.35], "O79": [5.59, 2.67, 2.62], "O80": [9.0, 0.17, 1.29], "O81": [1.57, 3.74, 6.51], "O82": [7.28, 9.58, 10.37], "O84": [4.53, 4.11, 4.17], "O88": [4.9, 4.29, 0.52], "O90": [4.62, 2.87, 9.14], "O94": [9.89, 9.09, 10.52], "O96": [4.71, 8.95, 2.51], "O98": [8.68, 8.54, 2.63], "O99": [4.3, 3.88, 6.89], "O100": [6.94, 2.46, 10.43], "O103": [6.12, 0.99, 8.32], "O106": [2.76, 2.47, 1.26], "O107": [7.1, 10.14, 4.03], "Pt111": [5.24, 1.37, 10.3]}}, {"charge": "+2", "unpaired_electrons": 0, "carriers": "on or beside the defect", "lowest_of_the_charges_tried_at_fermi_levels": "above 0.59 eV and below 1.95 eV", "formation_energy_in_r2scan_ev": 0.21, "correction_included_in_hse06_ev": 1.53, "bonds_of_the_added_Pt": "O at 1.98, O at 2.03, O at 2.07, O at 2.21 Å", "other_minima": [{"uncorrected_energy_over_this_in_hse06_ev": 0.92, "unpaired_electrons": 2}], "unpaired_electrons_tried_in_either_method": [0, 2], "starts": {"HSE06": 2, "r²SCAN": 18}, "largest_force_ev_per_angstrom": 0.034, "relaxed_positions_of_atoms_that_moved_over_0.15_angstrom": {"Al21": [2.41, 0.8, 8.62], "Al25": [6.96, 1.92, 1.72], "Al26": [3.59, 3.32, 10.49], "Al27": [8.45, 2.43, 8.74], "Al29": [0.54, 2.38, 6.97], "Al31": [2.25, 6.41, 2.91], "Al37": [2.57, 4.02, 4.88], "Al38": [4.9, 5.11, 5.65], "Al39": [5.05, 4.47, 2.42], "Al40": [2.8, 4.42, 7.73], "Al42": [6.19, 3.81, 9.74], "O50": [7.38, 5.06, 10.08], "O58": [3.06, 5.57, 5.49], "O61": [3.26, 0.71, 10.2], "O63": [7.01, 3.4, 8.11], "O68": [6.68, 10.93, 1.71], "O73": [2.32, 3.87, 9.4], "O79": [5.65, 2.64, 2.64], "O80": [8.95, 0.31, 1.26], "O84": [4.51, 4.09, 4.16], "O88": [4.93, 4.2, 0.52], "O90": [4.74, 2.7, 9.16], "O99": [4.35, 3.87, 6.95], "O100": [6.97, 2.33, 10.47], "O107": [7.0, 10.21, 4.33], "Pt111": [5.25, 1.25, 10.42]}}, {"charge": "+1", "unpaired_electrons": 1, "carriers": "on or beside the defect", "lowest_of_the_charges_tried_at_fermi_levels": "above 1.95 eV and below 2.48 eV", "formation_energy_in_r2scan_ev": 1.2, "correction_included_in_hse06_ev": 0.56, "bonds_of_the_added_Pt": "O at 2.07, O at 2.11 Å", "atoms_with_most_spin": [{"atom": "Pt111", "spin": 0.78}, {"atom": "O103", "spin": 0.11, "from_the_added_atom_angstrom": 2.5, "bonds": "Al at 1.74, Al at 1.89, Al at 2.08 Å"}], "unpaired_electrons_tried_in_either_method": [1, 3], "starts": {"HSE06": 1, "r²SCAN": 15}, "largest_force_ev_per_angstrom": 0.023, "relaxed_positions_of_atoms_that_moved_over_0.15_angstrom": {"Al13": [7.68, 10.69, 8.7], "Al16": [9.62, 1.61, 2.38], "O70": [8.38, 10.93, 6.44], "O103": [6.11, 0.87, 7.88], "Pt111": [4.97, 0.08, 9.97]}}, {"charge": "0", "unpaired_electrons": 0, "carriers": "on or beside the defect", "lowest_of_the_charges_tried_at_fermi_levels": "above 2.48 eV and below 5.33 eV", "formation_energy_in_r2scan_ev": 2.8, "bonds_of_the_added_Pt": "O at 2.06, O at 2.11 Å", "unpaired_electrons_tried_in_either_method": [0, 2], "starts": {"HSE06": 1, "r²SCAN": 18}, "largest_force_ev_per_angstrom": 0.034, "relaxed_positions_of_atoms_that_moved_over_0.15_angstrom": {"Al13": [7.33, 10.81, 8.96], "O46": [7.36, 9.31, 7.99], "O68": [7.15, 10.89, 2.05], "O82": [7.04, 9.74, 10.44], "O103": [6.29, 1.06, 7.61], "Pt111": [4.92, -0.02, 10.22]}}, {"charge": "−1", "unpaired_electrons": 1, "carriers": "on or beside the defect", "lowest_of_the_charges_tried_at_fermi_levels": "above 5.33 eV", "formation_energy_in_r2scan_ev": 7.13, "correction_included_in_hse06_ev": -0.11, "bonds_of_the_added_Pt": "O at 2.23, Al at 2.50, Al at 2.89 Å", "atoms_with_most_spin": [{"atom": "Pt111", "spin": 0.51}], "other_minima": [{"uncorrected_energy_over_this_in_hse06_ev": 0.06, "unpaired_electrons": 1}], "unpaired_electrons_tried_in_either_method": [1], "starts": {"HSE06": 2, "r²SCAN": 14}, "largest_force_ev_per_angstrom": 0.021, "relaxed_positions_of_atoms_that_moved_over_0.15_angstrom": {"Al4": [8.73, 9.12, 6.77], "Al9": [8.69, 9.93, 4.23], "Al13": [7.19, 10.75, 9.1], "Al14": [1.76, 8.24, 0.24], "Al17": [3.66, 7.52, 8.95], "Al21": [2.36, 0.67, 8.7], "Al22": [9.75, 7.95, 9.32], "Al29": [0.57, 2.39, 7.01], "Al44": [8.33, 9.71, 1.41], "O61": [3.25, 1.3, 10.14], "O63": [7.05, 3.52, 8.04], "O72": [0.98, 1.83, 8.61], "O77": [3.45, 8.47, 7.37], "O80": [9.31, 0.15, 1.28], "O82": [7.69, 9.48, 10.39], "O94": [10.3, 9.03, 10.59], "O98": [8.59, 8.68, 2.83], "O101": [3.6, 8.01, 10.72], "O102": [1.77, 10.29, 10.58], "O103": [6.35, 1.1, 7.64], "O110": [1.8, 7.79, 9.13], "Pt111": [4.68, -0.4, 9.93]}}]}